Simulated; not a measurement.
{"formula": "Eu2BN2Br", "space_group": "R-3m", "property": "electronic permittivity and Born charges", "method": {"name": "HSE06 perturbation theory, with the ions held, on the structure from r²SCAN, in its magnetic order", "program": "dft", "known_error": "In our tests of HSE06 on 15 magnetic insulators, beside four in which it gave no value or didn't finish, the electronic permittivity was typically 6% from the measured one, and no crystal's mean error was much over 10%, except in two compounds of Eu, whose values were 20 and 51% too high."}, "notes": ["The indices and the reflectance, at normal incidence, hold well below the gap and above the vibrations, and the polarisability is by Clausius and Mossotti's relation. A single permittivity is a mean over directions, and the single index and the reflectance follow from the mean electronic permittivity. The principal indices are listed lowest first, and the birefringence is their spread.", "Tensors have x along a and y in the plane of a and b, and a Born tensor is that of the atom at its site's listed position, with a row for each direction of the field.", "The structure's stability wasn't tested in HSE06.", "The remaining notes are on the crystal's structure and ground state.", "r²SCAN can make the volume of a compound of divalent Eu 5% too small.", "r²SCAN puts europium's filled 4f states too high, so the real gap may be much wider than r²SCAN's.", "r²SCAN can choose the wrong magnetic order, or give one to a crystal that really has none."], "caution": "Some of these results are doubtful; see the notes after them.", "structure": {"cell": {"a": 4.025, "c": 26.604}, "sites": [["Eu", "6c", 0, 0, 0.2513], ["B", "3a", 0, 0, 0], ["N", "6c", 0, 0, 0.0505], ["Br", "3b", 0, 0, 0.5]], "relaxed_in": "r²SCAN", "starting_structure": "a calculated one from the Materials Project"}, "values": {"electronic_permittivity": 4.05, "refractive_index": 2.01, "principal_refractive_indices": [1.991, 1.991, 2.054], "birefringence": 0.063, "reflectance_below_the_gap": 0.113, "electronic_polarisability_Å3_per_formula_unit": 15.0, "electronic_permittivity_tensor": [[3.97, 0, 0], [0, 3.97, 0], [0, 0, 4.22]], "born_charges_e": [{"site": "Eu", "mean": 2.41, "tensor": [[2.58, 0, 0], [0, 2.58, 0], [0, 0, 2.06]]}, {"site": "B", "mean": 1.07, "tensor": [[-0.14, 0, 0], [0, -0.14, 0], [0, 0, 3.48]]}, {"site": "N", "mean": -2.28, "tensor": [[-1.9, 0, 0], [0, -1.9, 0], [0, 0, -3.03]]}, {"site": "Br", "mean": -1.33, "tensor": [[-1.22, 0, 0], [0, -1.22, 0], [0, 0, -1.55]]}]}, "ground_state": {"method": "r²SCAN", "program": "dft", "energy_above_hull_meV_per_atom": 0, "magnetic_order": "ferromagnetic", "kind_of_order_is_decided_in_this_method": false}, "notes_on_the_results": {"notes": ["Where the gap without exact exchange is narrow or closed, as it is here, HSE06's electronic permittivity can be far off.", "The remaining notes are on the crystal's structure and ground state.", "The magnetic order is undecided, since the lowest states are too close to rank with confidence.", "The gap depends on the order: in r²SCAN and on the same k-points, another state, with opposed spins and no net moment, has a gap that is 0.10 eV wider."]}, "run_times": {"this_property": ["HSE06 single point (6 atoms, 100 k-points, spin-polarised): 10 s on 16 vCPUs (AMD EPYC).", "HSE06 DFPT permittivity and Born charges with their ground state (6 atoms, 100 k-points, further k-points of its own for the field's response, spin-polarised): 2.9 min on 32 vCPUs (Intel Xeon).", "Together these used 97 vCPU-minutes."]}}